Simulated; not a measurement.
{"material": "amorphous Hf₅₈La₂₈Si₈Ba₆ oxynitride with 14% N", "nominal_atomic_percent": {"Ba": 2.24, "Hf": 21.62, "La": 10.44, "N": 8.78, "O": 53.94, "Si": 2.98}, "how_its_cells_were_made": "The learned potential PET-MAD-S 1.6 cooled 6 melts of about 101 atoms (starting temperature 4400 to 4500 K) at 97 to 99 K/ps, with its pressure corrected to DFT's, to 45% of their starting temperature, and then to 300 K in a few ps. VASP, in r²SCAN+rVV10 without spin, then relaxed each glass's atoms and volume at 0 K. Springs kept the hot anions from pairing. So fast a quench leaves more disorder than a real glass has, and the composition may really crystallise or unmix.", "cell": "Number 2 of 6. One cell's values scatter about the glass's.", "atoms_in_the_cell": {"Ba": 2, "Hf": 22, "La": 11, "N": 9, "O": 55, "Si": 3}, "structure": {"method": "A learned potential's quench, last relaxed in r²SCAN+rVV10 by our DFT code.", "cubic_cell_side_angstrom": 11.31, "positions_angstrom": {"Ba": [[3.36, 1.81, 9.95], [9.55, 0.87, 6.9]], "Hf": [[1.22, 9.76, 0.79], [5.01, 9.14, 1.52], [9.58, 3.15, 10.39], [4.68, 6.37, 3.96], [0.14, 0.67, 9.99], [0.29, 6.19, 10.44], [6.92, 3.79, 3.52], [10.7, 6.92, 7.34], [7.9, 8.47, 7.52], [5.43, 6.84, 7.6], [3.69, 3.39, 2.75], [3.71, 5.37, 9.57], [6.25, 3.49, 0.24], [0.8, 3.08, 1.23], [9.67, 5.13, 1.8], [2.38, 7.26, 6.21], [11.09, 4.76, 4.66], [1.42, 1.93, 4.45], [10.42, 9.02, 9.93], [7.91, 6.2, 5.48], [3.91, 3.96, 6.42], [6.38, 1.01, 2.02]], "La": [[0.59, 3.49, 7.69], [1.87, 6.72, 2.1], [3.43, 10.42, 4.28], [7.16, 10.33, 4.67], [7.33, 3.68, 7.76], [3.75, 9.04, 9.69], [7.65, 6.68, 10.54], [1.44, 10.36, 7.4], [10.59, 8.87, 4.12], [9.61, 1.58, 3.19], [6.83, 11.07, 9.57]], "N": [[1.85, 10.69, 10.28], [10.76, 10.68, 0.39], [0.39, 2.67, 10.49], [7.33, 1.73, 3.7], [6.83, 6.16, 3.6], [5.52, 2.94, 2.11], [9.18, 1.1, 10.37], [5.35, 10.75, 2.68], [9.22, 7.72, 8.94]], "O": [[0.26, 8.02, 0.21], [8.73, 6.88, 1.54], [3.13, 8.69, 0.79], [9.55, 3.09, 8.36], [7.43, 6.16, 7.6], [2.74, 2.84, 1.06], [0.9, 5.75, 6.23], [6.53, 7.77, 5.99], [4.46, 2.17, 6.96], [9.96, 3.1, 1.24], [6.16, 8.61, 8.54], [0.4, 5.14, 1.05], [4.6, 3.99, 10.67], [0.51, 8.33, 6.24], [7.9, 10.33, 7.06], [7.59, 4.03, 10.11], [9.5, 10.85, 4.53], [3.38, 7.07, 8.15], [1.42, 0.11, 5.31], [7.6, 4.4, 1.54], [4.59, 11.24, 8.4], [5.22, 11.21, 5.77], [2.26, 6.06, 10.73], [0.6, 1.53, 2.59], [8.26, 0.19, 1.53], [1.25, 9.35, 2.78], [8.15, 8.51, 3.46], [4.23, 6.16, 5.98], [3.83, 5.48, 2.39], [3.26, 1.66, 3.73], [6.48, 7.79, 1.33], [10.63, 10.48, 8.64], [8.53, 9.77, 10.75], [7.21, 4.32, 5.54], [4.6, 8.27, 3.35], [3.11, 9.13, 6.29], [2.16, 3.31, 5.79], [11.17, 5.42, 8.69], [10.91, 2.7, 5.22], [0.86, 1.19, 8.12], [0.54, 7.88, 8.93], [2.78, 4.09, 8.31], [9.27, 4.2, 3.62], [6.23, 1.53, 11.22], [5.33, 9.97, 11.0], [5.33, 6.6, 9.81], [9.7, 5.35, 10.95], [5.17, 4.8, 7.9], [9.74, 5.38, 6.12], [9.22, 7.83, 6.06], [4.77, 4.14, 4.47], [2.55, 6.96, 4.28], [1.3, 3.96, 3.31], [6.72, 1.3, 7.67], [10.85, 6.3, 3.34]], "Si": [[5.25, 0.77, 7.13], [7.51, 7.34, 2.53], [9.15, 11.14, 0.21]]}}, "density": {"method": "The volume that VASP's r²SCAN+rVV10 gave after the learned potential's quench.", "known_error": "It was 4% from the measured density (root mean square) in 45 oxide glasses and dense films.", "g_per_cm3": 7.83}, "thermal_conductivity": {"method": "Calculated by the harmonic theory of Allen and Feldman, in r²SCAN+rVV10 without spin, by our plane-wave PAW DFT code. That relaxed the cell's atoms again at its volume, to 0.003 eV/Å, and found its force constants by perturbation theory, at 500 eV and Γ. They were interpolated to 4×4×4 wavevectors, with the long-ranged forces of the Born charges. A mode's diffusivity sums its couplings to the others by the heat flux, and we gave that sum's delta function a Gaussian's standard deviation of 1 meV, which is four spacings of the lower half of the modes. The modes have Bose–Einstein statistics, and the structure is frozen at every temperature. Anharmonicity, the long free paths of sound waves, any electrons' heat and a film's interfaces are left out.", "known_error": "It usually reads low, and it failed its check on films. For about 55 bulk oxide glasses at room temperature, it gave a median 0.8 of the measured value, and 0.65 to 1.1 for eight in ten. About a quarter of those were measured as diffusivities, which we multiplied by our own heat capacities. For 19 oxide and nitride films the median was 0.8 too, but that range was 0.5 to 1.6, and it predicted the changes between one laboratory's films no better than assuming none. In–Zn and In–Ga–Zn oxides read 0.45 to 0.75, and no oxide of Hf or Zr could be checked. Other temperatures are nearly unchecked, and the cold values can be much lower still, as Si₃N₄'s was at 100 K.", "at_300_k_w_per_m_k": 0.696, "along_x_y_and_z_at_300_k_w_per_m_k": [0.714, 0.679, 0.695], "by_temperature_w_per_m_k": {"100 K": 0.378, "150 K": 0.5, "200 K": 0.589, "250 K": 0.652, "300 K": 0.696, "400 K": 0.75, "500 K": 0.779, "600 K": 0.796}}, "dielectric_response": {"method": "Perturbation theory in r²SCAN+rVV10 by our DFT code, on a shifted 2×2×2 mesh, with the ions' part from the harmonic modes at Γ. One soft mode can dominate that part in a cell.", "known_error": "These weren't themselves checked against measurements. In 356 oxide cells both constants were a median 2% above those of a method in VASP, whose static constant erred by about 25% against measured oxides. That one was 1.6 to 1.8 times too high for five of nine films with much La or Zr, and only 0.4 to 0.6 of the four highest measured constants, those of Nb₂O₅, SrTa₂O₆, LaLuO₃ and a bismuth borate.", "electronic_dielectric_constant": 4.45, "static_dielectric_constant": 24.1, "mean_born_charges_e": {"Ba": 2.77, "Hf": 4.66, "La": 4.28, "N": -2.99, "O": -2.52, "Si": 3.38}}, "run_times": ["r²SCAN+rVV10 relaxation, perturbation theory with a field and Allen–Feldman sums in our DFT code (102 atoms): 947 s on 16 vCPUs (AMD EPYC)."]}